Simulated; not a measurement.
{"formula": "Pd5Al", "space_group": "Pnma", "property": "Bader charges", "method": {"name": "r²SCAN, with Bader's analysis of the density", "program": "our DFT code", "known_error": "In our tests on over 100 crystals, our DFT code's and VASP's mean charges of an element differed by 0.01 e in the median, and by about 0.3 e at most, in perchlorates, where our DFT code's match a calculation with all the electrons."}, "notes": ["Sites are numbered by element in the order of the structure's list, and are given only where an element's atoms differ by 0.05 e or more.", "A Bader charge is not an oxidation state: in a salt it's usually smaller, and in an alloy it also counts how the atoms share the space.", "Our own script averages the atoms' charges, and gives any maximum of the density on a bond between two like atoms of a non-metal or metalloid to those atoms.", "Electrons between the atoms, as in an electride, count as an atom's unless the density has a maximum there."], "structure": {"cell": {"a": 10.795, "b": 3.995, "c": 8.137}, "sites": [["Pd", "4c", 0.0431, 0.25, 0.2181], ["Pd", "4c", 0.0696, 0.25, 0.5719], ["Pd", "4c", 0.297, 0.25, 0.2152], ["Pd", "4c", 0.3157, 0.25, 0.8853], ["Pd", "4c", 0.3361, 0.25, 0.5444], ["Al", "4c", 0.0794, 0.25, 0.8863]], "relaxed_in": "r²SCAN", "starting_structure": "a calculated one from the Materials Project"}, "values": {"mean_charges_e": {"Pd": -0.4, "Al": 2.0}, "charges_of_unlike_sites_e": {"Pd1": -0.63, "Pd2": -0.26, "Pd3": -0.2, "Pd4": -0.27, "Pd5": -0.64}, "mean_basin_volumes_Å3": {"Pd": 16.4, "Al": 5.7}}, "ground_state": {"method": "r²SCAN", "program": "our DFT code", "energy_above_hull_meV_per_atom": 0, "magnetic_order": "none"}, "run_times": {"this_property": ["Our DFT code, r²SCAN single point with Bader charges (24 atoms, 264 k-points): 38 s on 16 vCPUs (Intel Xeon)."]}}